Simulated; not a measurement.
{"formula": "RbRhAs", "space_group": "P4/nmm", "property": "optical response and colour of a metal", "method": {"name": "r²SCAN+rVV10", "program": "dft", "known_error": "In our tests on 21 metals, its reflectance near 633 nm missed the measured one by 4 percentage points in the median, but by 19 to 28 in copper, TiN and AuAl₂, and in an earlier test by 38 in VN."}, "notes": ["The spectrum is that of independent particles, without local fields or spin–orbit coupling. The free electrons' damping isn't calculated, but taken as 0.1 eV. The transitions between bands are smeared by 0.1 eV, and their lifetimes, which would smooth peaks and dips, are left out.", "A reflectance is a flat surface's at normal incidence, and the colour is that of its mirror reflection in daylight. They and ε are means over polarisations. The film is free-standing and has that mean ε, and the sunlight is AM1.5G. The sphere is far smaller than the wavelength, and a value for a range is a mean over photon energy. The dip is the lowest clear local minimum from 390 to 750 nm, and its place is only rough.", "Local fields would change ε most for light polarised perpendicular to its layers.", "The lowest plasmon is taken as the first energy at which ε₁ rises through zero with an ε₂ under 2, or under 5 if that zero is sharp. The strongest peak of energy loss can lie far higher."], "structure": {"origin_choice": 2, "cell": {"a": 4.021, "c": 11.152}, "sites": [["Rb", "2c", 0.25, 0.25, 0.2965], ["Rh", "2a", 0.75, 0.25, 0], ["As", "2c", 0.25, 0.25, 0.8772]], "relaxed_in": "r²SCAN+rVV10", "starting_structure": "a calculated one, made by putting other elements into a structure from the Materials Project or the Crystallography Open Database and relaxing it with the learned potential PET-OMat"}, "values": {"unscreened_plasma_energy_of_free_electrons_eV": 2.89, "least_unscreened_plasma_energy_over_polarisations_eV": 1.16, "polarisation_of_plasmon_and_onset": "across c", "lowest_plasmon_eV": 5.3, "interband_onset_eV": null, "reflectance_percent": {"450 nm": 33, "550 nm": 33, "633 nm": 24, "650 nm": 22}, "permittivity_at_633_nm": {"ε1": 5.0, "ε2": 5.0}, "dip_in_reflectance": {"wavelength_nm": 680, "reflectance_percent": 21}, "interband_ε2": {"0.5 eV": 8.5, "0.75 eV": 16, "1 eV": 16, "1.25 eV": 9.5, "1.5 eV": 5.5, "2 eV": 5.3, "3 eV": 6.1, "5 eV": 3.0}, "colour_CIELAB": {"L*": 63, "a*": -9, "b*": -2, "C*": 9}, "sunlight_absorbed_by_an_opaque_piece_percent": 63, "daylight_through_a_10_nm_film_percent": 48, "width_of_hyperbolic_range_eV": 0.25, "absorption_of_a_small_sphere_in_water_um2_per_um3": {"400 to 700 nm": 19, "700 to 1350 nm": 14}, "mean_interband_ε2_from_800_to_2500_nm": 12}, "ground_state": {"method": "r²SCAN+rVV10", "program": "dft", "energy_above_hull_meV_per_atom": 0, "magnetic_order": "none"}, "notes_on_the_results": {"notes": ["The free electrons' plasma energy is 2.89 eV (3.4 across c and 1.2 along c). The plasmon is given for light polarised across c, where the crystal conducts best. That polarisation's ε₁ first rises through zero at 1.55 eV, but with an ε₂ of 6.9 that is too damped to count as a plasmon. The lowest zero that is sharp, or has little loss, is the plasmon at 5.30 eV. By axis, the lowest plasmons are: 5.30 eV (a zero at 1.55 eV is too damped) across c and 7.39 eV (a zero at 0.27 eV is too damped) along c.", "Up to 8 eV, the mean ε₂ of the transitions between bands has local peaks of 17 at 0.9 eV, 8.6 at 2.4 eV and 4.2 at 5.4 eV. For light polarised across c, the ε₂ of the transitions between bands is already over 1 at 0.3 eV, the lowest energy that is looked at, so no onset is given. A clear window, in which it stays under 1 just above the plasmon, is looked for only where the plasmon lies under 5 eV.", "At 633 nm, by axis, ε is 5.5 + 6.4i across c and 4.1 + 2.1i along c. Depending on the polarisation, it reflects 28% across c and 15% along c, a contrast of 14 points by the unrounded values.", "Between 0.5 and 5 eV, a small sphere of it in water absorbs with its most prominent peak at 4.41 eV, where its cross-section for each volume is 82 μm² per μm³ and ε is −2.0 + 3.3i for the polarisation that absorbs most. The sphere's plasmon needs ε₁ near −3.5 and a small ε₂.", "From 0.32 eV to 0.57 eV the crystal is hyperbolic: ε₁ is negative for one polarisation and positive for another, and in both larger in size than ε₂. The loss matters least at 0.38 eV, where ε is −56 + 27i across c and 11 + 5.3i along c. Its lower end is set by the positive ε₁, and just beyond it ε is 5.2 + 6.5i along c. Its upper end is set by the negative ε₁, and just beyond it ε is −16 + 16i across c."]}, "run_times": {"this_property": ["r²SCAN+rVV10 single point with independent-particle optics (6 atoms, 324 k-points, 162-point k-mesh for the optics, 103 bands, k·p interpolation between the k-points): 80 s on 4 vCPUs (Intel Xeon)."]}}